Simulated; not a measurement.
{"formula": "Bi4In9Ga3S24", "space_group": "Pm", "property": "relaxed structure and formation energy", "method": {"name": "r²SCAN+rVV10", "program": "dft", "known_error": "On layered crystals in our tests, it missed measured formation enthalpies by 0.08 eV per atom and volumes by 1.9% on average. Its competing phases and elements may have used any of our builds. Put on one zero, their energies agreed within 0.13 meV per atom in nine of ten, but about one magnetic run in fifty ended in another state."}, "notes": ["A learned potential took the relaxation's first steps, and DFT finished it. No distortion of lower symmetry was looked for, except any that an order of spins or orbitals brings, so the crystal may be unstable against one.", "The values with spin–orbit coupling rest on a further run, with no atom moved. All the others leave it out. In our tests on four compounds of Pb, formation energies lay 0.12 eV per atom below measured enthalpies on average without the coupling, and 0.03 below with it.", "The hull is built from a list of measured and predicted phases of these elements, in the same method. Most of those were relaxed by a learned potential and then loosely by DFT, which in a few left the potential's cell as it was.", "Without spin–orbit coupling, which lowers free atoms of Tl, Pb, Bi and Po, the cohesive energy is too high.", "A label such as Bi1 counts that element's sites, in the structure's order.", "Our list of phases has no other structure of this formula, so none was compared.", "The relaxed crystal is itself among the listed phases, one from the Materials Project.", "Without spin–orbit coupling, the gap in r²SCAN+rVV10 of a compound of Pb, Bi or Po can be far wider than the real one, as it is in PbTe and Bi₂Te₃.", "With spin–orbit coupling a gap in r²SCAN+rVV10 is usually too narrow, so it needn't be nearer the real one than the gap without."], "caution": "Some of these results are doubtful; see the notes after them.", "structure": {"cell": {"a": 12.345, "b": 3.821, "c": 20.075, "beta": 96.37}, "sites": [["Bi", "1a", 0, 0, 0], ["Bi", "1a", 0.5055, 0, 0.4981], ["Bi", "1b", 0.19, 0.5, 0.4059], ["Bi", "1b", 0.6837, 0.5, 0.9066], ["In", "1a", 0.1959, 0, 0.5736], ["In", "1a", 0.2139, 0, 0.1772], ["In", "1a", 0.2768, 0, 0.7919], ["In", "1a", 0.6892, 0, 0.074], ["In", "1a", 0.7188, 0, 0.6741], ["In", "1b", 0.4852, 0.5, 0.7256], ["In", "1b", 0.5025, 0.5, 0.3315], ["In", "1b", 0.9775, 0.5, 0.2276], ["In", "1b", 0.9936, 0.5, 0.8331], ["Ga", "1a", 0.7731, 0, 0.2853], ["Ga", "1b", 0.4179, 0.5, 0.1193], ["Ga", "1b", 0.9257, 0.5, 0.6195], ["S", "1a", 0.0764, 0, 0.459], ["S", "1a", 0.0806, 0, 0.7744], ["S", "1a", 0.1045, 0, 0.28], ["S", "1a", 0.3338, 0, 0.0719], ["S", "1a", 0.3509, 0, 0.6789], ["S", "1a", 0.3803, 0, 0.381], ["S", "1a", 0.5708, 0, 0.9598], ["S", "1a", 0.5903, 0, 0.2731], ["S", "1a", 0.6117, 0, 0.7779], ["S", "1a", 0.843, 0, 0.5712], ["S", "1a", 0.8417, 0, 0.1814], ["S", "1a", 0.8733, 0, 0.8833], ["S", "1b", 0.0864, 0.5, 0.1245], ["S", "1b", 0.1087, 0.5, 0.633], ["S", "1b", 0.1142, 0.5, 0.9469], ["S", "1b", 0.3159, 0.5, 0.522], ["S", "1b", 0.3494, 0.5, 0.2231], ["S", "1b", 0.3825, 0.5, 0.8399], ["S", "1b", 0.5923, 0.5, 0.6216], ["S", "1b", 0.6007, 0.5, 0.1318], ["S", "1b", 0.6205, 0.5, 0.4459], ["S", "1b", 0.8105, 0.5, 0.0232], ["S", "1b", 0.8514, 0.5, 0.7216], ["S", "1b", 0.8573, 0.5, 0.3325]], "relaxed_in": "r²SCAN+rVV10", "before_relaxation": {"source": "a calculated one from the Materials Project", "space_group": "Pm", "cell": {"a": 12.599, "b": 3.884, "c": 20.473, "beta": 96.36}, "sites": [["Bi", "1a", 0, 0, 0], ["Bi", "1a", 0.5001, 0, 0.4991], ["Bi", "1b", 0.1886, 0.5, 0.4097], ["Bi", "1b", 0.6874, 0.5, 0.91], ["In", "1a", 0.1905, 0, 0.576], ["In", "1a", 0.2119, 0, 0.1795], ["In", "1a", 0.2707, 0, 0.791], ["In", "1a", 0.6903, 0, 0.0766], ["In", "1a", 0.7117, 0, 0.6788], ["In", "1b", 0.4798, 0.5, 0.7286], ["In", "1b", 0.4984, 0.5, 0.3328], ["In", "1b", 0.9767, 0.5, 0.2296], ["In", "1b", 0.9922, 0.5, 0.8337], ["Ga", "1a", 0.772, 0, 0.2878], ["Ga", "1b", 0.4168, 0.5, 0.1213], ["Ga", "1b", 0.9168, 0.5, 0.6215], ["S", "1a", 0.075, 0, 0.4614], ["S", "1a", 0.0752, 0, 0.7739], ["S", "1a", 0.1036, 0, 0.2815], ["S", "1a", 0.3322, 0, 0.0753], ["S", "1a", 0.345, 0, 0.68], ["S", "1a", 0.3769, 0, 0.383], ["S", "1a", 0.5756, 0, 0.9621], ["S", "1a", 0.5897, 0, 0.2769], ["S", "1a", 0.6053, 0, 0.7814], ["S", "1a", 0.8334, 0, 0.5752], ["S", "1a", 0.8392, 0, 0.1844], ["S", "1a", 0.873, 0, 0.8852], ["S", "1b", 0.0845, 0.5, 0.1268], ["S", "1b", 0.0997, 0.5, 0.6323], ["S", "1b", 0.1126, 0.5, 0.9469], ["S", "1b", 0.3116, 0.5, 0.5247], ["S", "1b", 0.3494, 0.5, 0.2244], ["S", "1b", 0.3742, 0.5, 0.8392], ["S", "1b", 0.5862, 0.5, 0.6256], ["S", "1b", 0.5987, 0.5, 0.1321], ["S", "1b", 0.6132, 0.5, 0.4475], ["S", "1b", 0.8121, 0.5, 0.0258], ["S", "1b", 0.8463, 0.5, 0.724], ["S", "1b", 0.8563, 0.5, 0.3335]]}}, "values": {"formation_energy_eV_per_atom": -0.709, "energy_above_hull_meV_per_atom": 2, "cohesive_energy_eV_per_atom": 3.63, "band_gap_eV": 2.19, "density_g_per_cm3": 5.02, "volume_Å3_per_atom": 23.53, "magnetic_order": "none", "formation_energy_with_spin_orbit_eV_per_atom": -0.678, "band_gap_with_spin_orbit_eV": 1.89, "dimensions_of_bonding": 2, "is_polar": true, "nearest_neighbours_Å": {"Ga–S": 2.24, "In–S": 2.41, "Bi–S": 2.65}, "neighbours": {"Bi1, Bi2, Bi3 and Bi4": "7 S (3 at 2.65 to 2.67 and 4 at 3.10 to 3.26 Å) [more S from 3.81 Å]", "In1, In2, In4, In5, In6, In7, In8 and In9": "6 S at 2.54 to 2.74 Å [InS₆ octahedron, angles 83 to 101°]", "In3": "4 S (1 at 2.41, 2 at 2.45 and 1 at 2.54 Å) [InS₄, with angles of 97, 102, 109 and 123°]", "Ga1, Ga2 and Ga3": "4 S at 2.24 to 2.34 Å [GaS₄ tetrahedron, angles 100 to 116°]", "S1, S7, S15 and S21": "1 In at 2.58 to 2.59 Å and 2 Bi at 2.66 to 2.67 Å", "S2": "3 In (1 at 2.41 and 2 at 2.54 Å)", "S3, S9, S13 and S19": "3 In at 2.59 to 2.62 Å and 2 Bi at 3.22 to 3.26 Å", "S4, S10 and S24": "2 Ga at 2.33 Å (110° apart) and 1 In at 2.71 Å", "S5": "4 In (1 at 2.54, 2 at 2.63 and 1 at 2.69 Å)", "S6, S12, S16 and S22": "3 Bi (1 at 2.65 to 2.67 and 2 at 3.10 to 3.11 Å) and 2 In at 2.68 to 2.70 Å", "S8, S14 and S20": "1 Ga at 2.24 to 2.25 Å and 2 In at 2.54 to 2.55 Å", "S11, S17 and S23": "1 Ga at 2.33 to 2.34 Å and 3 In at 2.63 to 2.72 Å", "S18": "3 In (2 at 2.45 and 1 at 2.74 Å)"}, "shortest_distances_of_other_pairs_Å": {"In–Ga": 3.46, "In–In": 3.58, "Bi–Bi": 3.82, "Ga–Ga": 3.82, "Bi–In": 3.85}, "lowest_mixture_of_other_formulas": [{"formula": "BiIn2GaS6", "space_group": "P2_1/m", "share_of_atoms": 0.75, "formation_energy_eV_per_atom": -0.716, "structure_is_from": "the Materials Project"}, {"formula": "In2S3", "space_group": "I4_1/amd", "share_of_atoms": 0.125, "formation_energy_eV_per_atom": -0.772, "structure_is_from": "the Materials Project"}, {"formula": "BiInS3", "space_group": "Pnma", "share_of_atoms": 0.125, "formation_energy_eV_per_atom": -0.623, "structure_is_by_analogy": true}], "energy_above_that_mixture_meV_per_atom": 2}, "notes_on_the_results": {"notes": ["Through its 7 S, each Bi shares faces with 2 Bi, edges with 2 Bi and 4 In, and corners with 6 In. Through its 4 to 6 S, each In shares edges with 0 to 3 Bi, 2 to 6 In and 0 to 2 Ga, and corners with 0 to 4 Bi, 2 to 5 In (In–S–In 102 to 130°) and 0 to 3 Ga. Through its 4 S, each Ga shares edges with 2 In, and corners with 3 In and 2 Ga (Ga–S–Ga 110°).", "The strongest bonds, judged by their lengths, form layers, and the shortest contact between those is Bi–S at 3.10 Å. The longer bonds between the layers would make it count as three-dimensional if all were about 0.1 Å shorter, so calling it layered says little about how firmly the layers hold.", "The formation energy is relative to rhombohedral Bi, fcc In, α-Ga and orthorhombic S₈.", "No moments survive from a start with parallel spins.", "Whether the band gap is direct is left open, since the calculated cell is nearly 2 copies of a smaller one, whose bands it folds together.", "Its band edges weren't searched for again with spin–orbit coupling, so its gap with that may be too wide."]}, "run_times": {"relaxation_and_ground_state": ["The learned potential PET-MAD, first guess at the structure, which DFT may not use (40 atoms): 19 s on 4 vCPUs (AMD EPYC).", "r²SCAN+rVV10 single point, 2 runs (40 atoms): 12 s (8 k-points) and 27 s (10 k-points, spin-polarised) on 16 vCPUs (AMD EPYC).", "r²SCAN+rVV10 relaxation, 2 runs (40 atoms): 31 s (42 k-points, 2 steps) and 43 s (10 k-points, 10 steps) on 16 vCPUs (AMD EPYC).", "r²SCAN+rVV10 single point with band energies, 3 runs (40 atoms, 10 k-points): from 42 s (bands at 42 k-points) to 45 s (bands at 48 k-points) on 16 vCPUs (AMD EPYC), summing to 2.1 min.", "r²SCAN+rVV10+SOC single point with band energies (40 atoms, 8 k-points, bands at 16 k-points): 77 s on 16 vCPUs (AMD EPYC).", "Together these used 86 vCPU-minutes."]}}